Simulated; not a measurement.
{"material": "amorphous Ta₀.₈Sc₀.₂O₁.₆₇N₀.₄₂ on Si", "family": "amorphous insulators on silicon, germanium and other cubic channels", "design": {"channel": "Si", "host": "Ta", "guest": "Sc", "share": 0.2, "nitrogen": 0.2}, "what": "one cell of amorphous Ta₀.₈Sc₀.₂O₁.₆₇N₀.₄₂", "formula": "Sc6Ta25N13O52", "method": "Quenched from the melt with the learned potential PET-MAD, which also gave the vibrations, and relaxed with its cell in r²SCAN (our DFT code). The gap with vibrations is from one snapshot, so its difference from the gap at rest is noisy. A gap is at Γ. It passes over one filled level for every 20 anions, and up to as many empty ones that are spread over fewer than ten atoms. The optical permittivity is from r²SCAN in VASP.", "check_against_measurements": {"summary": "This method failed its check, against internal photoemission from one group on 12 channels and photoemission from seven groups on silicon. Between channels, a change in the insulator's conduction edge over the channel's valence edge was 0.68 eV off (root mean square), where 0.5 was allowed and predicting no change gives 0.70. A change of insulator was 0.69 eV off for electrons, against 0.64, and 0.87 for holes, against 0.92. Without silica, both were about twice as far off as predicting no change. Against internal photoemission, the conduction edges of insulators other than silica lay 0.5 eV too low on silicon, on average, and 0.5 eV too high on germanium. Barriers for holes were 0.7 eV too high on average, and Al₂O₃'s and HfO₂'s on silicon 0.9 to 2.3 eV too high. Nine of the alloy channels weren't compared, SiGe among them. The channel's gap, which the barrier for electrons subtracts, is unchecked, as are the density, the permittivity and the bonds.", "properties": {}}, "caveats": ["By our own rule, a cell is partly crystallised if its cations' strongest Bragg peak is over half a perfect crystal's. Glassy ones have 0.15 to 0.4 of it, and some lie between.", "The hybrid's gaps of these glasses can miss those of real films by about 2 eV either way. Silica's is 9.9 eV against a measured 8.9 (Afanas'ev and Stesmans, 2000)."], "quench_ps": 14.1, "partly_crystallised": false, "density_g_cm3": 6.985, "optical_permittivity_zz": 4.721, "gap_ev": {"r2scan": 3.226, "hse06": 4.066, "dielectric_dependent_pbe0": 4.514, "dielectric_dependent_pbe0_with_vibrations": 4.48}, "cations": {"Sc": {"anions_around": 5.833, "median_bond_angstrom": 2.121}, "Ta": {"anions_around": 5.36, "median_bond_angstrom": 1.97}}, "largest_force_left_ev_angstrom": 0.068, "structure_from_learned_potential": {"lattice_angstrom": [[11.209, 0.0, 0.0], [0.0, 11.209, 0.0], [0.0, 0.0, 11.209]], "sites_fractional": [["Ta", 0.6781, 0.0348, 0.4887], ["Ta", 0.517, 0.2292, 0.9326], ["O", 0.9254, 0.4625, 0.8051], ["Sc", 0.4117, 0.5982, 0.2104], ["O", 0.5629, 0.6013, 0.2967], ["N", 0.2311, 0.79, 0.0247], ["O", 0.5006, 0.2742, 0.7782], ["Ta", 0.1947, 0.4524, 0.3038], ["O", 0.8781, 0.3314, 0.2695], ["O", 0.587, 0.8482, 0.8], ["N", 0.4942, 0.5368, 0.7932], ["O", 0.7244, 0.7553, 0.4138], ["Ta", 0.8073, 0.246, 0.6275], ["O", 0.7142, 0.3662, 0.6926], ["O", 0.7867, 0.4894, 0.1357], ["O", 0.8388, 0.975, 0.8216], ["O", 0.5325, 0.4524, 0.4742], ["N", 0.558, 0.0254, 0.3686], ["O", 0.7211, 0.8944, 0.1901], ["O", 0.6211, 0.3144, 0.2812], ["Sc", 0.538, 0.4166, 0.6632], ["O", 0.9139, 0.3634, 0.5757], ["Ta", 0.8625, 0.4864, 0.9708], ["O", 0.9446, 0.8397, 0.685], ["Ta", 0.2823, 0.2, 0.1533], ["O", 0.2157, 0.3494, 0.4341], ["Ta", 0.1005, 0.9793, 0.4195], ["O", 0.6665, 0.5837, 0.6137], ["O", 0.3512, 0.4198, 0.6403], ["O", 0.0345, 0.5045, 0.3195], ["Sc", 0.2881, 0.7391, 0.4446], ["Ta", 0.2783, 0.2801, 0.5803], ["Ta", 0.8698, 0.5129, 0.2852], ["Ta", 0.827, 0.8282, 0.3038], ["N", 0.3662, 0.7685, 0.7652], ["O", 0.1323, 0.352, 0.6586], ["O", 0.0169, 0.029, 0.5661], ["Ta", 0.0797, 0.7329, 0.6504], ["O", 0.7827, 0.5229, 0.4228], ["N", 0.4739, 0.7185, 0.5204], ["O", 0.025, 0.1185, 0.3404], ["Ta", 0.2305, 0.1388, 0.881], ["Ta", 0.4815, 0.3299, 0.3604], ["Ta", 0.5947, 0.0164, 0.1938], ["N", 0.4322, 0.2273, 0.5053], ["O", 0.2496, 0.5267, 0.8999], ["N", 0.3492, 0.2236, 0.9934], ["Ta", 0.2492, 0.8493, 0.8508], ["O", 0.38, 0.4155, 0.2535], ["O", 0.1257, 0.7067, 0.8226], ["O", 0.1684, 0.3156, 0.1923], ["O", 0.0037, 0.5691, 0.019], ["O", 0.3279, 0.9957, 0.8859], ["Ta", 0.6082, 0.6259, 0.4565], ["Ta", 0.9955, 0.9944, 0.7313], ["O", 0.2166, 0.0508, 0.1178], ["N", 0.9307, 0.1791, 0.7335], ["O", 0.6498, 0.9088, 0.6043], ["O", 0.8094, 0.9778, 0.407], ["O", 0.124, 0.8208, 0.4973], ["O", 0.589, 0.1559, 0.0974], ["Sc", 0.3203, 0.5748, 0.7412], ["Ta", 0.1674, 0.6223, 0.0019], ["Ta", 0.6811, 0.9842, 0.7791], ["Ta", 0.5692, 0.5339, 0.9396], ["O", 0.9897, 0.8871, 0.3178], ["O", 0.3405, 0.7576, 0.2588], ["N", 0.5922, 0.3701, 0.9951], ["O", 0.2208, 0.5575, 0.1464], ["O", 0.6097, 0.0858, 0.8862], ["N", 0.7639, 0.193, 0.4655], ["N", 0.4594, 0.9395, 0.1344], ["O", 0.268, 0.1773, 0.7279], ["O", 0.1152, 0.275, 0.8988], ["O", 0.6822, 0.1127, 0.658], ["Ta", 0.4841, 0.8299, 0.6504], ["Sc", 0.7175, 0.2957, 0.126], ["Sc", 0.83, 0.5162, 0.621], ["O", 0.9719, 0.6192, 0.6058], ["N", 0.2593, 0.9537, 0.34], ["O", 0.2229, 0.1154, 0.4983], ["O", 0.2273, 0.6534, 0.6024], ["O", 0.7351, 0.5807, 0.9137], ["N", 0.3901, 0.1754, 0.2808], ["O", 0.879, 0.6793, 0.2434], ["Ta", 0.0204, 0.3219, 0.7712], ["Ta", 0.3019, 0.8914, 0.1627], ["O", 0.4752, 0.616, 0.0477], ["Ta", 0.3742, 0.0694, 0.4255], ["O", 0.7798, 0.1238, 0.2033], ["Ta", 0.8697, 0.1774, 0.3288], ["O", 0.0909, 0.0374, 0.8739], ["O", 0.8485, 0.325, 0.9912], ["O", 0.1547, 0.9033, 0.7148], ["O", 0.2776, 0.5789, 0.3742], ["O", 0.4117, 0.9581, 0.57]]}, "structure_after_r2scan": {"lattice_angstrom": [[11.115, -0.201, 0.219], [-0.201, 11.363, 0.292], [0.219, 0.292, 10.947]], "sites_fractional": [["Ta", 0.6845, 0.0343, 0.4822], ["Ta", 0.512, 0.2267, 0.9409], ["O", 0.9351, 0.4737, 0.7904], ["Sc", 0.4048, 0.6149, 0.2131], ["O", 0.5575, 0.6255, 0.2964], ["N", 0.2335, 0.7871, 0.026], ["O", 0.4959, 0.2706, 0.7809], ["Ta", 0.195, 0.4449, 0.3095], ["O", 0.8852, 0.3348, 0.2486], ["O", 0.5738, 0.8487, 0.8072], ["N", 0.4971, 0.535, 0.7918], ["O", 0.7361, 0.7526, 0.418], ["Ta", 0.8206, 0.2463, 0.617], ["O", 0.723, 0.3566, 0.6833], ["O", 0.7817, 0.4894, 0.1201], ["O", 0.8276, 0.973, 0.8325], ["O", 0.538, 0.4551, 0.474], ["N", 0.5613, 0.0312, 0.3639], ["O", 0.7265, 0.8943, 0.1829], ["O", 0.6294, 0.3263, 0.2758], ["Sc", 0.5458, 0.4136, 0.6661], ["O", 0.9236, 0.3647, 0.5505], ["Ta", 0.8653, 0.5028, 0.9522], ["O", 0.9378, 0.8327, 0.7097], ["Ta", 0.27, 0.172, 0.1817], ["O", 0.198, 0.3458, 0.4527], ["Ta", 0.1024, 0.9865, 0.4187], ["O", 0.6767, 0.5724, 0.6113], ["O", 0.3525, 0.4157, 0.6432], ["O", 0.0359, 0.5011, 0.3121], ["Sc", 0.2916, 0.7197, 0.4598], ["Ta", 0.2681, 0.2804, 0.6006], ["Ta", 0.8746, 0.5158, 0.2653], ["Ta", 0.8348, 0.8279, 0.2958], ["N", 0.3557, 0.7647, 0.7622], ["O", 0.1264, 0.3441, 0.6953], ["O", 0.004, 0.0238, 0.5648], ["Ta", 0.075, 0.7399, 0.6519], ["O", 0.7836, 0.5209, 0.4054], ["N", 0.476, 0.7068, 0.5334], ["O", 0.0345, 0.1207, 0.3267], ["Ta", 0.2228, 0.1224, 0.9095], ["Ta", 0.4855, 0.3378, 0.3563], ["Ta", 0.604, 0.015, 0.1893], ["N", 0.4275, 0.2307, 0.5102], ["O", 0.2404, 0.5258, 0.9004], ["N", 0.3453, 0.2082, 0.0138], ["Ta", 0.2424, 0.8514, 0.847], ["O", 0.3854, 0.4319, 0.2609], ["O", 0.1125, 0.7126, 0.833], ["O", 0.1817, 0.3064, 0.2061], ["O", 0.9981, 0.5741, 0.0272], ["O", 0.3291, 0.9909, 0.8788], ["Ta", 0.6099, 0.6233, 0.4574], ["Ta", 0.9888, 0.988, 0.7395], ["O", 0.2025, 0.0366, 0.0894], ["N", 0.929, 0.1779, 0.741], ["O", 0.6533, 0.9068, 0.6052], ["O", 0.8109, 0.9818, 0.389], ["O", 0.1432, 0.8286, 0.4961], ["O", 0.5938, 0.161, 0.099], ["Sc", 0.3242, 0.5684, 0.7401], ["Ta", 0.1661, 0.6238, 0.0033], ["Ta", 0.6724, 0.9856, 0.7843], ["Ta", 0.5711, 0.5352, 0.9384], ["O", 0.997, 0.8861, 0.3221], ["O", 0.3223, 0.772, 0.2734], ["N", 0.5945, 0.3704, 0.989], ["O", 0.2203, 0.5572, 0.1504], ["O", 0.5988, 0.0845, 0.8901], ["N", 0.7762, 0.1905, 0.4543], ["N", 0.4623, 0.9437, 0.1314], ["O", 0.2616, 0.1748, 0.7471], ["O", 0.1026, 0.2446, 0.931], ["O", 0.6869, 0.109, 0.6521], ["Ta", 0.4845, 0.8265, 0.6516], ["Sc", 0.7228, 0.3002, 0.1176], ["Sc", 0.8427, 0.5124, 0.6058], ["O", 0.9628, 0.6442, 0.5837], ["N", 0.2561, 0.0029, 0.3097], ["O", 0.2209, 0.1083, 0.5085], ["O", 0.2103, 0.6409, 0.6147], ["O", 0.7369, 0.5916, 0.8976], ["N", 0.4024, 0.1935, 0.2823], ["O", 0.882, 0.6846, 0.2288], ["Ta", 0.0047, 0.3098, 0.8128], ["Ta", 0.3001, 0.8963, 0.1564], ["O", 0.4745, 0.6144, 0.0458], ["Ta", 0.3796, 0.0831, 0.4345], ["O", 0.7868, 0.1285, 0.1869], ["Ta", 0.8793, 0.1793, 0.3107], ["O", 0.0838, 0.0124, 0.8826], ["O", 0.8695, 0.3361, 0.9699], ["O", 0.1504, 0.906, 0.7067], ["O", 0.2761, 0.5716, 0.3816], ["O", 0.4127, 0.951, 0.562]]}, "run_times": ["r²SCAN and HSE06 on the channel's crystal in our DFT code (8 atoms): 26 s on 16 vCPUs (Intel Xeon).", "melt, quench and vibrations of the glass with PET-MAD, 6 runs (96 atoms): 1,120 to 2,317 s each on 4 vCPUs (AMD EPYC, Intel Xeon).", "r²SCAN relaxation of the glass in our DFT code, 6 runs (96 atoms): 196 to 384 s each on 16 vCPUs (AMD EPYC, Intel Xeon).", "levels of the glass in our DFT code, once with HSE06 and twice with dielectric-dependent PBE0, 6 runs (96 atoms): 262 to 320 s each on 16 vCPUs (AMD EPYC, Intel Xeon).", "melt and quench of the insulator on the channel with PET-MAD, 10 runs (214 atoms): 662 to 1,153 s each on 16 vCPUs (AMD EPYC, Intel Xeon).", "r²SCAN relaxation of the stack in our DFT code, 10 runs (214 atoms): 136 to 565 s each on 16 vCPUs (AMD EPYC, Intel Xeon)."]}